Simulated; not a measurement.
{"formula": "TmCuSi", "space_group": "P6_3/mmc", "property": "plasma frequency and Fermi velocity", "method": {"name": "r²SCAN", "program": "Our DFT code and BoltzTraP2 26.3.1", "known_error": "In our tests on 28 metals, its plasma frequencies missed the measured ones by 13% in the median and were mostly too high, most of all in the magnets Fe and FeSn, at 1.7 and 2.6 times the measured."}, "notes": ["BoltzTraP2 interpolated the bands from 150 irreducible k-points. The sums over the Fermi surface are at 300 K, without spin–orbit coupling. The plasma frequency is Drude's, unscreened. All electrons are taken to have one mean free path λ, which isn't calculated. Correlations that make electrons heavier are left out.", "The remaining notes are on the crystal's structure and ground state.", "Tm is calculated as trivalent, with its 4f electrons held in the core, so their moment and levels are left out. Its PAW file is pslibrary's, regenerated with an added f projector that was set by agreement with VASP."], "values": {"plasma_frequency_eV": 2.99, "rms_fermi_velocity_1e5_m_per_s": 4.08, "resistivity_times_mean_free_path_1e-16_ohm_m2": 27.5, "lowest_plasma_frequency_eV": 1.98, "highest_plasma_frequency_eV": 3.39, "resistivity_times_mean_free_path_along_best_axis_1e-16_ohm_m2": 21.6, "resistivity_times_mean_free_path_along_worst_axis_1e-16_ohm_m2": 59.8}, "structure": {"cell": {"a": 4.075, "c": 7.395}, "sites": [["Tm", "2a", 0, 0, 0], ["Cu", "2c", "1/3", "2/3", 0.25], ["Si", "2d", "1/3", "2/3", 0.75]], "relaxed_in": "r²SCAN", "starting_structure": "a measured one from the Crystallography Open Database"}, "ground_state": {"method": "r²SCAN", "program": "our DFT code", "energy_above_hull_meV_per_atom": 0, "magnetic_order_without_4f_moments": "none"}, "notes_on_the_results": {"notes": ["The plasma frequency is 3.39 eV in the ab plane and 1.98 along c, with a root mean square of 2.99. On their own k-mesh, these sums have 0.36 states per eV and atom at the Fermi level.", "The resistivity times λ is 21.6 × 10⁻¹⁶ Ω m² in the ab plane and 59.8 along c, with a harmonic mean of 27.5."]}, "run_times": {"this_property": ["Our DFT code, r²SCAN single point with band energies, 3 runs (6 atoms, 600 k-points): from 13 s (bands at 320 k-points) to 31 s (bands at 150 k-points) on 4 vCPUs, summing to 68 s.", "BoltzTraP2, band interpolation and Boltzmann transport, 2 runs (6 atoms, 6 bands): 5 s (76 irreducible k-points) and 5 s (150 irreducible k-points) on 4 vCPUs (AMD EPYC).", "Together these used 5.2 vCPU-minutes."]}}